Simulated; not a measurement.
{"formula": "SrCaMg2Ag4", "space_group": "R-3m", "property": "plasma frequency and Fermi velocity", "method": {"name": "r²SCAN", "program": "The DFT code and BoltzTraP2 26.3.1", "known_error": "In our tests on 28 metals, its plasma frequencies missed the measured ones by 13% in the median and were mostly too high, most of all in the magnets Fe and FeSn, at 1.7 and 2.6 times the measured."}, "notes": ["BoltzTraP2 interpolated the bands from 2317 irreducible k-points. The sums over the Fermi surface are at 300 K, without spin–orbit coupling. The plasma frequency is Drude's, unscreened. All electrons are taken to have one mean free path λ, which isn't calculated. Correlations that make electrons heavier are left out."], "values": {"plasma_frequency_eV": 5.98, "rms_fermi_velocity_1e5_m_per_s": 8.41, "resistivity_times_mean_free_path_1e-16_ohm_m2": 12.3, "lowest_plasma_frequency_eV": 4.46, "highest_plasma_frequency_eV": 6.61, "resistivity_times_mean_free_path_along_best_axis_1e-16_ohm_m2": 10.2, "resistivity_times_mean_free_path_along_worst_axis_1e-16_ohm_m2": 21.0}, "structure": {"cell": {"a": 4.746, "c": 30.392}, "sites": [["Sr", "3a", 0, 0, 0], ["Ca", "3b", 0, 0, 0.5], ["Mg", "6c", 0, 0, 0.2444], ["Ag", "6c", 0, 0, 0.1066], ["Ag", "6c", 0, 0, 0.4013]], "relaxed_in": "r²SCAN", "starting_structure": "a calculated one from the Alexandria database"}, "ground_state": {"method": "r²SCAN", "program": "dft", "energy_above_hull_meV_per_atom": 35, "magnetic_order": "none"}, "notes_on_the_results": {"notes": ["The plasma frequency is 6.61 eV in the ab plane and 4.46 along c, with a root mean square of 5.98. On their own k-mesh, these sums have 0.48 states per eV and atom at the Fermi level.", "The resistivity times λ is 10.2 × 10⁻¹⁶ Ω m² in the ab plane and 21.0 along c, with a harmonic mean of 12.3."]}, "run_times": {"this_property": ["r²SCAN single point with band energies (8 atoms, 338 k-points, bands at 50 k-points): 17 s on 4 vCPUs (AMD EPYC).", "r²SCAN single point with band energies, 9 runs (8 atoms, 338 k-points): from 8 s (bands at 132 k-points) to 32 s (bands at 1,159 k-points) on 16 vCPUs (AMD EPYC), summing to 3.0 min.", "BoltzTraP2, band interpolation and Boltzmann transport, 5 runs (8 atoms, 6 bands): from 10 s (306 irreducible k-points) to 37 s (2,317 irreducible k-points) on 4 vCPUs (AMD EPYC), summing to 86 s.", "Together these used 54 vCPU-minutes."]}}